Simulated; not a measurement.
{"formula": "CaEuRh2In4", "space_group": "Amm2", "property": "Bader charges", "method": {"name": "r²SCAN, with Bader's analysis of the density", "program": "our DFT code", "known_error": "In our tests on over 100 crystals, our DFT code's and VASP's mean charges of an element differed by 0.01 e in the median, and by about 0.3 e at most, in perchlorates, where our DFT code's match a calculation with all the electrons."}, "notes": ["Sites are numbered by element in the order of the structure's list, and are given only where an element's atoms differ by 0.05 e or more.", "A Bader charge is not an oxidation state: in a salt it's usually smaller, and in an alloy it also counts how the atoms share the space.", "Our own script averages the atoms' charges, and gives any maximum of the density on a bond between two like atoms of a non-metal or metalloid to those atoms.", "Electrons between the atoms, as in an electride, count as an atom's unless the density has a maximum there.", "The remaining notes are on the crystal's structure and ground state.", "r²SCAN puts Eu's filled 4f levels too high, which narrows the gap of a compound of divalent Eu or closes it, and its volume can be 5% too small. It also binds trivalent Eu too weakly, by about 0.6 eV for each Eu atom beyond its usual error, in our test against measurement.", "r²SCAN can choose the wrong magnetic order in a metal."], "caution": "The crystal's structure or ground state is in some doubt; see the notes after the results.", "structure": {"cell": {"a": 8.013, "b": 4.331, "c": 10.396}, "sites": [["Ca", "2a", 0, 0, 0], ["Eu", "2b", 0.5, 0, 0.1264], ["Rh", "2a", 0, 0, 0.2801], ["Rh", "2b", 0.5, 0, 0.8468], ["In", "4c", 0.1954, 0, 0.7128], ["In", "4c", 0.2993, 0, 0.4138]], "relaxed_in": "r²SCAN", "starting_structure": "a calculated one from the Open Quantum Materials Database"}, "values": {"mean_charges_e": {"Ca": 1.37, "Eu": 1.27, "Rh": -1.22, "In": -0.05}, "charges_of_unlike_sites_e": {"Rh1": -1.27, "Rh2": -1.18}, "mean_basin_volumes_Å3": {"Ca": 14.4, "Eu": 20.3, "Rh": 24.0, "In": 24.4}}, "ground_state": {"method": "r²SCAN", "program": "our DFT code", "energy_above_hull_meV_per_atom": 2, "magnetic_order": "antiferromagnetic", "kind_of_order_is_decided_in_this_method": false}, "notes_on_the_results": {"notes": ["The remaining notes are on the crystal's structure and ground state.", "The magnetic order is undecided, since the lowest states are too close to rank with confidence."]}, "run_times": {"this_property": ["Our DFT code, r²SCAN single point with Bader charges (16 atoms, 288 k-points, spin-polarised): 90 s on 16 vCPUs (Intel Xeon)."]}}